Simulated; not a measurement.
{"formula": "Lu2ZnS4", "space_group": "Pnma", "property": "relaxed structure and formation energy", "method": {"name": "r²SCAN", "program": "dft", "known_error": "On compounds other than oxides and halides in our tests, it missed measured formation enthalpies by 0.06 eV per atom and volumes by 1.6% on average. Its competing phases and elements may have used any of our builds. Put on one zero, their energies agreed within 0.13 meV per atom in nine of ten, but about one magnetic run in fifty ended in another state."}, "notes": ["A learned potential took the relaxation's first steps, and DFT finished it. No distortion of lower symmetry was looked for, except any that an order of spins or orbitals brings, so the crystal may be unstable against one.", "The hull is built from a list of measured and predicted phases of these elements, in the same method. Most of those were relaxed by a learned potential and then loosely by DFT, which in a few left the potential's cell as it was.", "A label such as Lu1 counts that element's sites, in the structure's order.", "The formation energy is relative to hcp Lu (ferromagnetic in r²SCAN, unlike the real metal; the moments lower that metal by about 25 meV per Lu atom), hcp Zn and orthorhombic S₈.", "The gap in r²SCAN is typically 20 to 30% too narrow, by our tests."], "structure": {"cell": {"a": 13.235, "b": 7.691, "c": 6.239}, "sites": [["Lu", "4a", 0, 0, 0], ["Lu", "4c", 0.235, 0.25, 0.4974], ["Zn", "4c", 0.4086, 0.25, 0.9129], ["S", "4c", 0.0714, 0.25, 0.745], ["S", "4c", 0.4099, 0.25, 0.2775], ["S", "8d", 0.168, 0.5106, 0.2434]], "relaxed_in": "r²SCAN", "before_relaxation": {"source": "a calculated one from the Materials Project", "space_group": "Pnma", "cell": {"a": 13.2, "b": 7.673, "c": 6.222}, "sites": [["Lu", "4a", 0, 0, 0], ["Lu", "4c", 0.2349, 0.25, 0.4972], ["Zn", "4c", 0.4082, 0.25, 0.913], ["S", "4c", 0.0716, 0.25, 0.745], ["S", "4c", 0.4101, 0.25, 0.2781], ["S", "8d", 0.1683, 0.5101, 0.2424]]}}, "values": {"formation_energy_eV_per_atom": -1.929, "energy_above_hull_meV_per_atom": 12, "cohesive_energy_eV_per_atom": 5.06, "band_gap_eV": 2.7, "gap_is_direct": true, "least_direct_gap_eV": 2.7, "density_g_per_cm3": 5.68, "volume_Å3_per_atom": 22.68, "magnetic_order": "none", "dimensions_of_bonding": 3, "is_polar": false, "nearest_neighbours_Å": {"Zn–S": 2.27, "Lu–S": 2.65}, "neighbours": {"Lu1": "6 S (2 at 2.65, 2 at 2.67 and 2 at 2.69 Å) [LuS₆ octahedron, angles 84 to 96°]", "Lu2": "6 S at 2.66 to 2.72 Å [LuS₆ octahedron, angles 83 to 96°]", "Zn": "4 S (1 at 2.27, 2 at 2.35 and 1 at 2.37 Å) [ZnS₄ tetrahedron, angles 102 to 117°]", "S1": "1 Zn at 2.37 Å and 3 Lu (1 at 2.66 and 2 at 2.67 Å)", "S2": "1 Zn at 2.27 Å and 3 Lu (2 at 2.65 and 1 at 2.69 Å)", "S3": "1 Zn at 2.35 Å and 3 Lu (1 at 2.69, 1 at 2.70 and 1 at 2.72 Å)"}, "shortest_distances_of_other_pairs_Å": {"Lu–Zn": 3.43, "Lu–Lu": 3.85}, "lowest_mixture_of_other_formulas": [{"formula": "Lu2S3", "space_group": "Fddd", "share_of_atoms": 0.714, "formation_energy_eV_per_atom": -2.325, "structure_is_by_analogy": true}, {"formula": "ZnS", "space_group": "F-43m", "share_of_atoms": 0.286, "formation_energy_eV_per_atom": -0.982, "structure_is_from": "the Materials Project"}], "energy_above_that_mixture_meV_per_atom": 12}, "measured": ["Measured: band gap 3.7 eV (olivine type)."], "notes_on_the_results": {"notes": ["Through its 6 S, Lu1 shares edges with 4 Lu and 2 Zn, and corners with 4 Lu (Lu–S–Lu 125 to 129°) and 2 Zn. Through its 6 S, Lu2 shares edges with 2 Lu and 1 Zn, and corners with 8 Lu (Lu–S–Lu 125 to 133°) and 4 Zn. Through its 4 S, Zn shares edges with 3 Lu, and corners with 6 Lu.", "Another structure of this formula, one built by analogy with a form of Lu₂MgS₄, in space group Fd-3m, lies 12 meV per atom above the crystal.", "The relaxed crystal is itself among the listed phases, one from the Materials Project, and the Materials Project or the COD lists a sample in its space group.", "No moments survive from a start with parallel spins.", "The band gap is direct, at Γ."]}, "run_times": {"relaxation_and_ground_state": ["r²SCAN single point (28 atoms, 18 k-points, spin-polarised): 41 s on 4 vCPUs (AMD EPYC).", "r²SCAN single point (28 atoms, 72 k-points): 12 s on 16 vCPUs (AMD EPYC).", "r²SCAN relaxation (28 atoms, 18 k-points, 4 steps): 15 s on 16 vCPUs (AMD EPYC).", "r²SCAN single point with band energies (28 atoms, 18 k-points, bands at 36 k-points): 18 s on 16 vCPUs (AMD EPYC).", "r²SCAN single point with band energies (28 atoms, 18 k-points, bands at 4 k-points): 24 s on 4 vCPUs (AMD EPYC).", "Together these used 16 vCPU-minutes."]}}